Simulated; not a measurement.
{"formula": "KCu2NbS4", "space_group": "Ama2", "property": "Seebeck coefficient against doping and temperature", "of": {"carriers": "holes"}, "method": {"name": "Boltzmann equation at a constant relaxation time, on r²SCAN's bands with spin–orbit coupling", "program": "The DFT code and BoltzTraP2 26.3.1", "known_error": "In our only tests with gaps over 1 eV in r²SCAN, on three oxides and TiCoSb, whose gaps reach 2.2 eV, it fell short of all 14 measured coefficients, typically by a third. Our checks add no k-points between the lines that a note describes, so a value can occasionally be off by several times what they show, above all where many bands cross near an edge, as in a supercell."}, "notes": ["Each mass is that of one parabolic band with as many holes and the same conductivity or Seebeck coefficient.", "While one sign of carrier conducts, the coefficient depends on how the relaxation time changes with energy, and not on its length. The second set of values has scattering in proportion to the density of states, which in doped crystals missed measurements by more, nearly always falling short, and sometimes had the wrong sign.", "The highest power factor is sought among the dopings of 10¹⁷ to 10²¹ per cm³ that give the coefficient the carriers' own sign, and leave the Fermi level within 0.5 eV of the gap.", "Doping only moves the Fermi level in the static crystal's bands, which is crude at 10²¹ per cm³. Phonon drag and polarons are left out, and whether the crystal can be so doped or so heated isn't calculated.", "The remaining notes are on the crystal's structure and ground state.", "r²SCAN puts Cu's and Ag's filled d levels too high, so such a compound's gap is typically 0.6 to 1.1 eV too narrow, and can close."], "caution": "Some of these results are doubtful; see the notes after them.", "values": {"net_doping_per_cm3": [1e+18, 1e+19, 1e+20, 1e+21], "seebeck_coefficient_microvolt_per_K": {"300 K": [648, 450, 261, 96], "600 K": [737, 539, 342, 154], "900 K": [775, 577, 379, 183]}, "seebeck_coefficient_with_scattering_by_density_of_states_microvolt_per_K": {"300 K": [549, 352, 172, 66], "600 K": [675, 477, 284, 118], "900 K": [734, 536, 339, 155]}, "seebeck_coefficient_by_axis_microvolt_per_K": {"a": {"300 K": [655, 458, 267, 89], "600 K": [727, 529, 331, 135], "900 K": [758, 560, 361, 162]}, "b": {"300 K": [590, 393, 200, 38], "600 K": [671, 472, 275, 89], "900 K": [716, 517, 320, 128]}, "c": {"300 K": [642, 445, 260, 156], "600 K": [799, 601, 406, 224], "900 K": [834, 636, 437, 238]}}, "conductivity_over_relaxation_time_1e18_per_ohm_m_s": {"300 K": [0.016, 0.16, 1.5, 12], "600 K": [0.012, 0.12, 1.2, 11], "900 K": [0.01, 0.1, 1.0, 9.2]}, "conductivity_over_relaxation_time_by_axis_1e18_per_ohm_m_s": {"a": {"300 K": [0.037, 0.37, 3.6, 31], "600 K": [0.028, 0.28, 2.8, 24], "900 K": [0.022, 0.22, 2.2, 19]}, "b": {"300 K": [0.0041, 0.04, 0.36, 1.5], "600 K": [0.0019, 0.019, 0.18, 1.1], "900 K": [0.0012, 0.012, 0.11, 0.82]}, "c": {"300 K": [0.0068, 0.068, 0.64, 5.1], "600 K": [0.0067, 0.067, 0.67, 7.2], "900 K": [0.0075, 0.075, 0.75, 7.9]}}, "undoped_seebeck_coefficient_microvolt_per_K": {"900 K": 239}, "undoped_seebeck_coefficient_with_scattering_by_density_of_states_microvolt_per_K": {"900 K": 456}, "undoped_seebeck_coefficient_by_axis_microvolt_per_K": {"a": {"900 K": 453}, "b": {"900 K": null}, "c": {"900 K": -154}}, "undoped_conductivity_over_relaxation_time_1e18_per_ohm_m_s": {"900 K": 7.7e-05}, "undoped_conductivity_over_relaxation_time_by_axis_1e18_per_ohm_m_s": {"a": {"900 K": 0.00014}, "b": {"900 K": 8.3e-06}, "c": {"900 K": 7.9e-05}}, "undoped_carriers_of_each_sign_per_cm3": {"900 K": 4500000000000000.0}, "fermi_level_below_the_valence_band_top_eV": {"300 K": [-0.12, -0.06, 0.0, 0.09], "600 K": [-0.32, -0.2, -0.07, 0.07], "900 K": [-0.53, -0.35, -0.17, 0.03]}, "conductivity_mass_in_electron_masses": {"300 K": [1.8, 1.8, 1.8, 2.3], "600 K": [2.3, 2.3, 2.3, 2.6], "900 K": [2.8, 2.8, 2.8, 3.1]}, "seebeck_mass_in_electron_masses": {"300 K": [3.3, 3.3, 3.4, 3.4], "600 K": [3.3, 3.3, 3.3, 3.2], "900 K": [3.0, 3.0, 2.9, 2.8]}, "highest_power_factor_over_relaxation_time_1e10_W_per_m_K2_s": {"300 K": 14, "600 K": 26, "900 K": 31}, "doping_at_that_power_factor_per_cm3": {"300 K": 4e+20, "600 K": 8e+20, "900 K": 1e+21}, "seebeck_coefficient_at_that_power_factor_microvolt_per_K": {"300 K": 156, "600 K": 175, "900 K": 186}, "gap_of_these_bands_eV": 1.94}, "structure": {"cell": {"a": 7.448, "b": 18.413, "c": 5.502}, "sites": [["K", "4b", 0.25, 0.1787, 0], ["Cu", "4a", 0, 0, 0.272], ["Cu", "4b", 0.25, 0.3957, 0.2525], ["Nb", "4b", 0.25, 0.3887, 0.7524], ["S", "4b", 0.25, 0.2917, 0.4938], ["S", "4b", 0.25, 0.494, 0.5174], ["S", "8c", -0.0007, 0.1053, 0.4992]], "relaxed_in": "r²SCAN", "starting_structure": "a calculated one from the Materials Project"}, "ground_state": {"method": "r²SCAN", "program": "dft", "energy_above_hull_meV_per_atom": 0, "magnetic_order": "none"}, "notes_on_the_results": {"notes": ["The bands have a gap of 1.94 eV, against a gap of 1.94 eV without spin–orbit coupling.", "Within 0.3 eV of their top, the valence bands have maxima at the zone-boundary point k = (0, 1, 0) (one valley), at the zone-boundary point k = (0, 0.5, 0.5) (2 valleys, 0.03 eV lower), at a point near k = (0, 0, 0.53) (2 valleys, 0.10 eV lower) and at the zone-boundary point k = (0, 0.5, 0.5) (one valley, 0.17 eV lower). Here k is in the reciprocal axes of the conventional cell. Valleys with a barrier of under 15 meV between them count as one. Where two bands cross, the interpolation can make the crossing look like a valley.", "The sums count the calculated bands' states within 1.2 eV of the band edges, with BoltzTraP2's limit on the Fermi function's argument (fd._FD_XMAX) set to 60. For the second set, our script finds the mean squared velocity at each energy in bins of 0.005 meV, on up to eight randomly shifted k-meshes.", "BoltzTraP2 interpolated the bands from 204 k-points that symmetry leaves distinct, and misses further points near the edges by about 2 meV. The crystal's lattice planes lie up to 9.2 Å apart, so each k-point near a band edge was put on a line of 12 across the zone, at right angles to those planes. As a check, the sums were repeated with lines of half as many, and with a Fourier series that is smoother from one line to the next, each time with other random shifts. That changes the given tables of Seebeck coefficients and conductivities by 5% or less, with a coefficient's size taken as at least 86 μV/K and at most 500. Any that it changes by over 5%, or doesn't give, is null, as is an axis's coefficient wherever its conductivity is. So is any mass or power factor that rests on one, or itself changes by over 10%, or whose best doping isn't settled.", "The undoped values hang on the gap, and the coefficient above all on the assumption that electrons and holes have the same relaxation time. At 900 K they hold only for a perfect crystal, since a real one's defects can outnumber so few carriers. At 300 and 600 K so few carriers cross the gap that they aren't given.", "The values without an axis are for grains of all orientations side by side. It can conduct under 5% as well along b as it does at best, so the coefficient there is of little use."]}, "run_times": {"this_property": ["r²SCAN+SOC single point with band energies, 2 runs (16 atoms, 24 k-points): 30 s (bands at 30 k-points) and 78 s (bands at 94 k-points) on 16 vCPUs (AMD EPYC).", "r²SCAN+SOC single point with band energies (16 atoms, 24 k-points, bands at 122 k-points): 2.0 min on 16 vCPUs (Intel Xeon).", "BoltzTraP2, band interpolation and Boltzmann transport, 3 runs (16 atoms, 36 bands): from 32 s (108 irreducible k-points) to 39 s (204 irreducible k-points) on 4 vCPUs (AMD EPYC), summing to 1.7 min.", "BoltzTraP2, band interpolation and search for valleys (16 atoms, 36 bands, 88 irreducible k-points): 3 s on 4 vCPUs (AMD EPYC).", "Together these used 68 vCPU-minutes."]}}